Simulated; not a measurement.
{"formula": "Nb3Sn", "space_group": "Pm-3n", "property": "sound speeds, the Debye temperature, and rough estimates of the thermal conductivity", "method": {"name": "Christoffel's equation for sound, starting from the crystal as relaxed in r²SCAN+rVV10", "program": "dft", "in_general": "The elastic constants, from strained cells in the ground state's own method, give the speeds and the Debye temperature. Cahill's model gives the conductivity of a glass, and Slack's formula a rough one for the crystal, with no scattering calculated and the anharmonicity guessed from Poisson's ratio. In our test on 51 measured crystals, with r²SCAN's elastic constants, Slack's was typically off by a factor of 2.6, either way. The ground state's own program gives the stresses. Our own scripts fit the elastic constants to them, and apply the published formulas."}, "structure": {"cell": {"a": 5.289}, "sites": [["Nb", "6c", 0.25, 0, 0.5], ["Sn", "2a", 0, 0, 0]], "relaxed_in": "r²SCAN+rVV10", "starting_structure": "a measured one from the Crystallography Open Database"}, "values": {"longitudinal_sound_speed_of_a_polycrystal_in_km/s": null, "shear_sound_speed_of_a_polycrystal_in_km/s": null, "Debye_mean_of_the_sound_speeds_in_km/s": null, "highest_sound_speed_in_any_direction_in_km/s": null, "lowest_sound_speed_in_any_direction_in_km/s": null, "acoustic_impedance_of_a_polycrystal_in_MRayl": null, "Debye_temperature_from_the_elastic_constants_in_K": null, "least_lattice_thermal_conductivity_at_300_K_by_Cahill's_model_in_W/(m_K)": null, "lattice_thermal_conductivity_at_300_K_by_Slack's_formula_in_W/(m_K)": null}, "notes_on_the_results": {"notes": ["Sound, from the elastic constants by the DFT code's r²SCAN+rVV10: not settled. A strained cell lies 1.3 meV per atom lower than it would if its stress were linear in the strain, so the stresses give no reliable elastic constants. That can happen where a strain lets an open shell's orbitals or spins settle into another state, or where the crystal is near an instability."]}, "run_times": {"this_calculation": ["r²SCAN+rVV10 relaxation in a fixed cell for the elastic constants, 5 runs (8 atoms, 13×13×13 k-mesh, spin-polarised): from 20 s (1 step) to 6.8 min (6 steps) on 16 vCPUs, summing to 19 min."]}}